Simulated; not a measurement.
{"formula": "AgCu2VSe4", "space_group": "P-42m", "property": "band gap under pressure", "method": {"name": "r²SCAN, from cells of slightly less and more volume with the shape and atoms relaxed, at 0 K", "program": "dft", "known_error": "In our tests of r²SCAN on nine mostly stiff crystals without moments, the gap's dE/d ln V was on average 1.0 eV from the measured one and its dE/dP 7 meV per GPa, though a soft crystal's error per GPa can be many times that."}, "notes": ["The remaining notes are on the crystal's structure and ground state.", "r²SCAN puts Cu's and Ag's filled d levels too high, so such a compound's gap is typically 0.6 to 1.1 eV too narrow, and can close."], "caution": "Some of these results are doubtful; see the notes after them.", "structure": {"cell": {"a": 5.614, "c": 6.082}, "sites": [["Ag", "1a", 0, 0, 0], ["Cu", "2f", 0.5, 0, 0.5], ["V", "1c", 0, 0, 0.5], ["Se", "4n", 0.2466, 0.2466, 0.2834]], "relaxed_in": "r²SCAN", "starting_structure": "a calculated one, made by putting other elements into a structure from the Materials Project or the Crystallography Open Database and relaxing it with the learned potential PET-OMat"}, "values": {"gap_slope_with_pressure_meV_per_GPa": -0.7, "gap_slope_with_log_volume_eV": 0.02, "least_direct_gap_slope_with_log_volume_eV": -1.6, "hydrostatic_bulk_modulus_GPa": 32.3}, "ground_state": {"method": "r²SCAN", "program": "dft", "energy_above_hull_meV_per_atom": 0, "band_gap_eV": 0.86, "magnetic_order": "none"}, "notes_on_the_results": {"notes": ["With 2% less and more volume (steps of 0.02 in ln V), and the shape and atoms relaxed, the pressure changes by +0.67 and −0.62 GPa, which is a bulk modulus of 32.3 GPa. Each 1% of volume changes a by 0.30% and c by 0.41%.", "The r²SCAN gap changes by −1 meV when squeezed and by 0 meV when stretched, so dE/d ln V is 0.02 eV and dE/dP is −0.7 meV per GPa.", "The least direct gap changes by +33 meV when squeezed and by −31 meV when stretched, so its dE/d ln V is −1.60 eV and its dE/dP is 49.7 meV per GPa.", "A slope of under 1 eV in the volume is within the method's error, so even its sign is unsure."]}, "run_times": {"this_property": ["r²SCAN relaxation in a fixed cell, 5 runs (8 atoms, 192 k-points): from 17 s (1 step) to 43 s (4 steps) on 4 vCPUs (AMD EPYC), summing to 2.6 min.", "r²SCAN single point with band energies, 3 runs (8 atoms): from 15 s (128 k-points, bands at 31 k-points) to 21 s (108 k-points, bands at 54 k-points) on 4 vCPUs (AMD EPYC), summing to 54 s.", "Together these used 14 vCPU-minutes."]}}